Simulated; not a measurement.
{"material": "Ge/Hg₀.₁₂₅Mg₀.₈₇₅S on Ge(110)", "family": "junctions between semiconductors of different families", "design": {"substrate": "Ge", "face": "110", "first": "Ge", "second": "Hg0.125Mg0.875S"}, "junction": "Ge/Hg₀.₁₂₅Mg₀.₈₇₅S on Ge(110)", "substrate": "Ge", "face": "110", "method": "VASP. Each layer is strained to the substrate's lattice and relaxed in r²SCAN+rVV10. Its band edges are HSE06's, plus the shift that spin–orbit coupling gives the valence edge in r²SCAN. A superlattice of the two, relaxed in r²SCAN, lines them up. An alloy's conduction edge is the centre of its lowest unfolded valley. Its valence edge comes from the centre of its cell's three top levels, split again by the standard three-band formula, with its parents' calculated splitting under this strain and the cell's own strength of spin–orbit coupling.", "check_against_measurements": {"summary": "Against 14 measured junctions between families, the barrier for holes missed by 0.38 eV on average and by up to 0.75. Ten have germanium or its tin alloy as one side, six of them from one laboratory, and all ten steps came out too large in size. Only two join a III–V to a II–VI, and both came out about 0.2 eV too small. The other two, with silicon and copper chloride, came out 0.6 eV too small, and silicon-rich layers were left out of these rules after that was seen. Ten were measured on (001), where the offset depends on the interface's make-up, and all were calculated on (110). Barriers for electrons missed by 0.34 on average, their changes were no better than predicting none, and the gaps weren't scored.", "properties": {"barrier for holes": {"bar": "missed, with values 0.38 eV off on average against a bar of 0.34, though its error in a change is 0.17 where predicting no change has 0.49", "least_change_taken_as_resolved": "0.65 eV"}}, "failed": {"barrier for electrons": "an error in a change of 0.34 eV, against a bar of 0.17 and 0.33 for predicting no change"}}, "limits": "The atoms are at rest and the interfaces abrupt. Each layer is taken as coherent and uniform, whether or not it could be grown so. This method's gaps are mostly too small, by up to about 0.3 eV in cubic III–V compounds, 0.5 in cubic II–VI ones and 0.9 in ZnO, so it can close a narrow gap that is really open. Real interfaces between families mix and dope each other, which is left out. Against the centre of the top levels in cells of 256 atoms, in r²SCAN without spin–orbit coupling, an alloy's valence edge was mostly within 0.04 eV, but up to 0.12 too low in alloys of very unlike anions, whose highest, partly localised level lay up to 0.18 above it. The small cell also mixes the valleys, so the conduction edge can lie 0.3 eV above the cell's lowest level, and is then uncertain by about 0.1.", "definition": "A barrier is the step in energy that a carrier meets in passing from the first layer into the second, as the mean of the superlattice's two interfaces. For electrons it is the second layer's conduction edge less the first's, and for holes the first layer's valence edge less the second's.", "barriers_eV": {"HSE06": {"electrons": 0.067, "holes": 2.563}, "HSE06 with spin–orbit coupling": {"electrons": 0.067, "holes": 2.64}}, "alignment_as_calculated": "of type I, with both carriers in the first layer, though its smaller barrier is near enough to zero for the method's error to change the type", "first_layer": {"material": "Ge", "cell": "four atoms", "unstrained_a_by_Vegards_law_A": 5.65, "mean_strain_in_plane_percent": 0.0, "strain_along_growth_axis_percent": -0.0, "mean_tensile_stress_in_plane_GPa": -0.1, "mean_bond_lengths_A": {"Ge–Ge": 2.447}, "band_gap_eV": {"HSE06": 0.812, "HSE06 with spin–orbit coupling": 0.716}, "HSE06_valleys_above_conduction_edge_eV": {"L": [-0.0, -0.0, 0.0, 0.0], "Γ": [0.09], "Δ": [0.24, 0.24, 0.24], "X": [0.44, 0.44, 0.44]}, "r2SCAN_splitting_of_top_two_valence_bands_eV": 0.0, "structure_before_relaxing": {"cell_A": [[3.995, 0.0, 0.0], [0.0, 5.65, 0.0], [0.0, 0.0, 3.995]], "symbols": ["Ge", "Ge", "Ge", "Ge"], "positions_A": [[0.0, 0.0, 0.999], [0.0, 1.412, 2.996], [1.998, 2.825, 2.996], [1.998, 4.238, 0.999]]}, "structure_after_relaxing": {"cell_A": [[3.995, 0.0, 0.0], [0.0, 5.65, 0.0], [0.0, 0.0, 3.995]], "symbols": ["Ge", "Ge", "Ge", "Ge"], "positions_A": [[0.0, 0.0, 0.999], [0.0, 1.412, 2.996], [1.998, 2.825, 2.996], [1.998, 4.238, 0.999]]}}, "second_layer": {"material": "Hg0.125Mg0.875S", "cell": "one special quasirandom structure of 32 atoms", "unstrained_a_by_Vegards_law_A": 5.68, "mean_strain_in_plane_percent": -0.53, "strain_along_growth_axis_percent": 0.43, "mean_tensile_stress_in_plane_GPa": -0.5, "mean_bond_lengths_A": {"Hg–S": 2.553, "Mg–S": 2.441}, "band_gap_eV": {"HSE06": 3.442, "HSE06 with spin–orbit coupling": 3.422}, "HSE06_valleys_above_conduction_edge_eV": {"Γ": [0.0], "X": [1.08, 1.08, 1.06], "Δ": [1.27, 1.26, 1.24], "L": [2.03, 2.04, 1.98, 1.99]}, "splitting_of_top_two_valence_bands_from_its_parents_under_this_strain_eV": 0.032, "small_cells_own_highest_level_above_the_valence_edge_eV": 0.063, "structure_before_relaxing": {"cell_A": [[7.99, 0.0, 0.0], [0.0, 11.3, 0.0], [0.0, 0.0, 8.058]], "symbols": ["Hg", "S", "Mg", "S", "Mg", "S", "Hg", "S", "Mg", "S", "Mg", "S", "Mg", "S", "Mg", "S", "Mg", "S", "Mg", "S", "Mg", "S", "Mg", "S", "Mg", "S", "Mg", "S", "Mg", "S", "Mg", "S"], "positions_A": [[0.0, 0.0, 1.007], [0.0, 1.412, 3.022], [1.998, 2.825, 3.022], [1.998, 4.238, 1.007], [0.0, 0.0, 5.036], [0.0, 1.412, 7.051], [1.998, 2.825, 7.051], [1.998, 4.238, 5.036], [0.0, 5.65, 1.007], [0.0, 7.062, 3.022], [1.998, 8.475, 3.022], [1.998, 9.888, 1.007], [0.0, 5.65, 5.036], [0.0, 7.062, 7.051], [1.998, 8.475, 7.051], [1.998, 9.888, 5.036], [3.995, 0.0, 1.007], [3.995, 1.412, 3.022], [5.993, 2.825, 3.022], [5.993, 4.238, 1.007], [3.995, 0.0, 5.036], [3.995, 1.412, 7.051], [5.993, 2.825, 7.051], [5.993, 4.238, 5.036], [3.995, 5.65, 1.007], [3.995, 7.062, 3.022], [5.993, 8.475, 3.022], [5.993, 9.888, 1.007], [3.995, 5.65, 5.036], [3.995, 7.062, 7.051], [5.993, 8.475, 7.051], [5.993, 9.888, 5.036]]}, "structure_after_relaxing": {"cell_A": [[7.99, 0.0, 0.0], [0.0, 11.3, 0.0], [0.0, 0.0, 8.068]], "symbols": ["Hg", "S", "Mg", "S", "Mg", "S", "Hg", "S", "Mg", "S", "Mg", "S", "Mg", "S", "Mg", "S", "Mg", "S", "Mg", "S", "Mg", "S", "Mg", "S", "Mg", "S", "Mg", "S", "Mg", "S", "Mg", "S"], "positions_A": [[-0.017, -0.024, 1.024], [-0.004, 1.471, 3.1], [2.014, 2.825, 3.035], [1.999, 4.302, 1.095], [-0.001, -0.026, 5.019], [-0.066, 1.41, 6.982], [2.031, 2.86, 7.056], [2.001, 4.315, 4.956], [-0.012, 5.674, 1.021], [-0.006, 7.072, 3.027], [1.998, 8.459, 3.046], [2.071, 9.808, 1.008], [-0.011, 5.676, 5.03], [-0.001, 7.05, 7.058], [1.998, 8.455, 7.037], [1.997, 9.875, 5.04], [3.994, 0.004, 1.03], [4.003, 1.41, 3.03], [5.983, 2.857, 3.038], [5.99, 4.242, 1.012], [3.997, -0.02, 5.02], [4.082, 1.339, 7.055], [5.982, 2.866, 7.05], [5.987, 4.26, 5.041], [4.006, 5.68, 1.022], [3.999, 7.065, 3.033], [5.99, 8.461, 3.048], [5.899, 9.79, 1.011], [4.004, 5.678, 5.03], [3.993, 7.042, 7.052], [5.99, 8.453, 7.036], [5.993, 9.868, 5.038]]}}, "superlattice_before_relaxing": {"cell_A": [[7.99, 0.0, 0.0], [0.0, 11.3, 0.0], [0.0, 0.0, 32.116]], "symbols": ["Ge", "Ge", "Ge", "Ge", "Ge", "Ge", "Ge", "Ge", "Ge", "Ge", "Ge", "Ge", "Ge", "Ge", "Ge", "Ge", "Ge", "Ge", "Ge", "Ge", "Ge", "Ge", "Ge", "Ge", "Ge", "Ge", "Ge", "Ge", "Ge", "Ge", "Ge", "Ge", "Ge", "Ge", "Ge", "Ge", "Ge", "Ge", "Ge", "Ge", "Ge", "Ge", "Ge", "Ge", "Ge", "Ge", "Ge", "Ge", "Ge", "Ge", "Ge", "Ge", "Ge", "Ge", "Ge", "Ge", "Ge", "Ge", "Ge", "Ge", "Ge", "Ge", "Ge", "Ge", "Hg", "S", "Mg", "S", "Mg", "S", "Hg", "S", "Mg", "S", "Mg", "S", "Mg", "S", "Mg", "S", "Mg", "S", "Mg", "S", "Mg", "S", "Mg", "S", "Mg", "S", "Mg", "S", "Mg", "S", "Mg", "S", "Hg", "S", "Mg", "S", "Mg", "S", "Hg", "S", "Mg", "S", "Mg", "S", "Mg", "S", "Mg", "S", "Mg", "S", "Mg", "S", "Mg", "S", "Mg", "S", "Mg", "S", "Mg", "S", "Mg", "S", "Mg", "S"], "positions_A": [[7.99, 0.0, 0.999], [7.99, 1.412, 2.996], [1.998, 2.825, 2.996], [1.998, 4.238, 0.999], [7.99, 0.0, 4.994], [7.99, 1.412, 6.992], [1.998, 2.825, 6.992], [1.998, 4.238, 4.994], [7.99, 0.0, 8.989], [7.99, 1.412, 10.987], [1.998, 2.825, 10.987], [1.998, 4.238, 8.989], [7.99, 0.0, 12.984], [7.99, 1.412, 14.982], [1.998, 2.825, 14.982], [1.998, 4.238, 12.984], [7.99, 5.65, 0.999], [7.99, 7.062, 2.996], [1.998, 8.475, 2.996], [1.998, 9.888, 0.999], [7.99, 5.65, 4.994], [7.99, 7.062, 6.992], [1.998, 8.475, 6.992], [1.998, 9.888, 4.994], [7.99, 5.65, 8.989], [7.99, 7.062, 10.987], [1.998, 8.475, 10.987], [1.998, 9.888, 8.989], [7.99, 5.65, 12.984], [7.99, 7.062, 14.982], [1.998, 8.475, 14.982], [1.998, 9.888, 12.984], [3.995, 0.0, 0.999], [3.995, 1.412, 2.996], [5.993, 2.825, 2.996], [5.993, 4.238, 0.999], [3.995, 0.0, 4.994], [3.995, 1.412, 6.992], [5.993, 2.825, 6.992], [5.993, 4.238, 4.994], [3.995, 0.0, 8.989], [3.995, 1.412, 10.987], [5.993, 2.825, 10.987], [5.993, 4.238, 8.989], [3.995, 0.0, 12.984], [3.995, 1.412, 14.982], [5.993, 2.825, 14.982], [5.993, 4.238, 12.984], [3.995, 5.65, 0.999], [3.995, 7.062, 2.996], [5.993, 8.475, 2.996], [5.993, 9.888, 0.999], [3.995, 5.65, 4.994], [3.995, 7.062, 6.992], [5.993, 8.475, 6.992], [5.993, 9.888, 4.994], [3.995, 5.65, 8.989], [3.995, 7.062, 10.987], [5.993, 8.475, 10.987], [5.993, 9.888, 8.989], [3.995, 5.65, 12.984], [3.995, 7.062, 14.982], [5.993, 8.475, 14.982], [5.993, 9.888, 12.984], [7.973, 11.276, 17.005], [7.986, 1.471, 19.081], [2.014, 2.825, 19.016], [1.999, 4.302, 17.075], [7.989, 11.274, 20.999], [7.924, 1.41, 22.963], [2.031, 2.86, 23.037], [2.001, 4.315, 20.937], [7.978, 5.674, 17.002], [7.984, 7.072, 19.008], [1.998, 8.459, 19.026], [2.071, 9.808, 16.989], [7.979, 5.676, 21.011], [7.989, 7.05, 23.038], [1.998, 8.455, 23.018], [1.997, 9.875, 21.021], [3.994, 0.004, 17.011], [4.003, 1.41, 19.011], [5.983, 2.857, 19.019], [5.99, 4.242, 16.993], [3.997, 11.28, 21.0], [4.082, 1.339, 23.035], [5.982, 2.866, 23.03], [5.987, 4.26, 21.022], [4.006, 5.68, 17.002], [3.999, 7.065, 19.014], [5.99, 8.461, 19.029], [5.899, 9.79, 16.992], [4.004, 5.678, 21.011], [3.993, 7.042, 23.033], [5.99, 8.453, 23.016], [5.993, 9.868, 21.019], [7.973, 11.276, 25.072], [7.986, 1.471, 27.148], [2.014, 2.825, 27.083], [1.999, 4.302, 25.143], [7.989, 11.274, 29.067], [7.924, 1.41, 31.03], [2.031, 2.86, 31.104], [2.001, 4.315, 29.004], [7.978, 5.674, 25.069], [7.984, 7.072, 27.075], [1.998, 8.459, 27.094], [2.071, 9.808, 25.057], [7.979, 5.676, 29.079], [7.989, 7.05, 31.106], [1.998, 8.455, 31.086], [1.997, 9.875, 29.088], [3.994, 0.004, 25.079], [4.003, 1.41, 27.078], [5.983, 2.857, 27.086], [5.99, 4.242, 25.06], [3.997, 11.28, 29.068], [4.082, 1.339, 31.103], [5.982, 2.866, 31.098], [5.987, 4.26, 29.09], [4.006, 5.68, 25.07], [3.999, 7.065, 27.081], [5.99, 8.461, 27.096], [5.899, 9.79, 25.059], [4.004, 5.678, 29.078], [3.993, 7.042, 31.1], [5.99, 8.453, 31.084], [5.993, 9.868, 29.086]]}, "superlattice_after_relaxing": {"cell_A": [[7.99, 0.0, 0.0], [0.0, 11.3, 0.0], [0.0, 0.0, 32.116]], "symbols": ["Ge", "Ge", "Ge", "Ge", "Ge", "Ge", "Ge", "Ge", "Ge", "Ge", "Ge", "Ge", "Ge", "Ge", "Ge", "Ge", "Ge", "Ge", "Ge", "Ge", "Ge", "Ge", "Ge", "Ge", "Ge", "Ge", "Ge", "Ge", "Ge", "Ge", "Ge", "Ge", "Ge", "Ge", "Ge", "Ge", "Ge", "Ge", "Ge", "Ge", "Ge", "Ge", "Ge", "Ge", "Ge", "Ge", "Ge", "Ge", "Ge", "Ge", "Ge", "Ge", "Ge", "Ge", "Ge", "Ge", "Ge", "Ge", "Ge", "Ge", "Ge", "Ge", "Ge", "Ge", "Hg", "S", "Mg", "S", "Mg", "S", "Hg", "S", "Mg", "S", "Mg", "S", "Mg", "S", "Mg", "S", "Mg", "S", "Mg", "S", "Mg", "S", "Mg", "S", "Mg", "S", "Mg", "S", "Mg", "S", "Mg", "S", "Hg", "S", "Mg", "S", "Mg", "S", "Hg", "S", "Mg", "S", "Mg", "S", "Mg", "S", "Mg", "S", "Mg", "S", "Mg", "S", "Mg", "S", "Mg", "S", "Mg", "S", "Mg", "S", "Mg", "S", "Mg", "S"], "positions_A": [[7.981, 0.089, 1.058], [7.974, 1.675, 2.945], [1.997, 3.06, 3.072], [1.996, 4.505, 1.127], [7.992, 0.26, 4.957], [7.992, 1.674, 6.957], [1.999, 3.083, 7.031], [1.998, 4.491, 5.041], [7.991, 0.256, 8.946], [7.991, 1.664, 10.938], [1.999, 3.076, 11.016], [1.998, 4.499, 9.022], [7.992, 0.234, 12.91], [7.994, 1.683, 14.852], [2.066, 2.975, 14.885], [2.009, 4.54, 12.991], [7.923, 5.797, 1.09], [7.98, 7.363, 2.99], [1.997, 8.765, 2.99], [1.994, 9.999, 0.891], [7.99, 5.903, 4.971], [7.992, 7.321, 6.973], [1.998, 8.735, 7.007], [1.997, 10.142, 5.006], [7.991, 5.912, 8.977], [7.991, 7.319, 10.977], [1.997, 8.736, 11.019], [1.997, 10.145, 9.01], [7.992, 5.94, 12.991], [7.992, 7.172, 15.092], [2.007, 8.562, 14.93], [2.015, 10.147, 13.037], [4.001, 0.087, 1.051], [4.009, 1.673, 2.944], [5.991, 3.109, 3.003], [5.99, 4.315, 0.88], [3.993, 0.261, 4.961], [3.994, 1.67, 6.97], [5.992, 3.082, 7.008], [5.992, 4.492, 5.012], [3.997, 0.255, 8.97], [3.997, 1.665, 10.968], [5.994, 3.077, 11.011], [5.995, 4.496, 9.008], [3.998, 0.283, 12.977], [3.996, 1.492, 15.098], [5.929, 2.972, 14.892], [5.985, 4.538, 12.992], [4.059, 5.798, 1.094], [4.004, 7.363, 2.991], [5.992, 8.779, 3.023], [5.993, 9.979, 0.909], [3.995, 5.903, 4.969], [3.995, 7.32, 6.97], [5.992, 8.732, 7.015], [5.992, 10.154, 5.028], [3.997, 5.909, 8.97], [3.998, 7.331, 10.955], [5.996, 8.736, 11.021], [5.995, 10.144, 9.013], [3.998, 5.955, 12.959], [3.998, 7.153, 15.075], [5.988, 8.562, 14.926], [5.98, 10.148, 13.036], [7.994, 11.422, 16.779], [7.991, 1.213, 19.183], [1.999, 2.536, 19.011], [2.0, 4.037, 17.01], [7.99, 10.998, 21.053], [7.92, 1.149, 22.998], [2.018, 2.614, 22.981], [2.011, 4.083, 20.892], [7.991, 5.484, 17.064], [7.988, 6.82, 19.09], [1.993, 8.211, 19.012], [2.017, 9.663, 17.019], [7.973, 5.407, 21.07], [7.988, 6.802, 23.065], [2.0, 8.198, 23.013], [2.005, 9.612, 21.019], [3.996, -0.204, 17.083], [3.999, 1.16, 19.101], [5.995, 2.551, 19.049], [5.995, 4.032, 17.026], [4.003, 11.014, 21.063], [4.078, 1.096, 23.06], [5.982, 2.606, 23.024], [5.983, 4.003, 21.019], [3.999, 5.488, 17.07], [4.005, 6.837, 19.084], [6.005, 8.219, 18.995], [5.979, 9.671, 17.009], [4.017, 5.428, 21.061], [3.994, 6.793, 23.064], [5.987, 8.2, 23.008], [5.992, 9.601, 21.007], [7.975, 11.033, 25.122], [7.981, 1.224, 27.19], [2.011, 2.567, 27.036], [1.997, 4.044, 25.103], [7.996, 11.022, 29.109], [7.973, 1.186, 31.089], [2.002, 2.939, 31.32], [1.997, 4.05, 28.931], [7.975, 5.412, 25.075], [7.975, 6.817, 27.079], [2.0, 8.184, 27.032], [2.07, 9.558, 25.031], [7.987, 5.378, 29.057], [7.988, 6.864, 31.074], [1.994, 8.314, 31.033], [1.997, 9.628, 28.991], [3.989, -0.254, 25.079], [3.995, 1.151, 27.074], [5.97, 2.584, 27.026], [5.99, 3.988, 25.034], [3.984, 11.035, 29.073], [4.011, 1.181, 31.073], [5.991, 2.615, 31.011], [5.985, 3.999, 29.009], [4.008, 5.415, 25.079], [4.004, 6.802, 27.094], [5.984, 8.207, 27.041], [5.899, 9.547, 25.03], [3.991, 5.381, 29.075], [3.993, 6.869, 31.084], [5.991, 8.318, 31.028], [5.988, 9.646, 28.997]]}, "run_times": ["r²SCAN+rVV10 relaxation of a strained layer in VASP, 2 runs (4 to 32 atoms): 65 to 2,786 s each on 16 vCPUs (AMD EPYC, Intel Xeon).", "r²SCAN and HSE06 levels of a strained layer in VASP, 2 runs (4 to 32 atoms): 246 to 973 s each on 16 vCPUs (AMD EPYC, Intel Xeon).", "r²SCAN levels of a strained layer, without and with spin–orbit coupling, in VASP, 2 runs (4 to 32 atoms): 62 to 587 s each on 16 vCPUs (Intel Xeon).", "r²SCAN relaxation of the superlattice in VASP (128 atoms): 5,160 s on 60 vCPUs (AMD EPYC)."]}